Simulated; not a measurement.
{"formula": "SrP", "space_group": "P-62m", "property": "effective masses", "method": {"name": "r²SCAN+rVV10 without spin–orbit coupling or phonons, as the bare bands' conductivity masses, averaged over each edge's carriers at 300 K", "program": "The DFT code and BoltzTraP2 26.3.1", "known_error": "In our tests against HSE06 with spin–orbit coupling, r²SCAN's mean masses were 8% off for the electrons of 12 semiconductors and 13% off for the holes of nine, which were mostly too light."}, "notes": ["A carrier's mass is the harmonic mean over directions.", "The distance to the next band is the least at one k-point, among the states within 0.1 eV of the edge.", "Spin–orbit coupling splits a degenerate valence top, and can make the holes' density-of-states mass lighter."], "caution": "The crystal's structure or ground state is in some doubt; see the notes after the results.", "structure": {"cell": {"a": 8.045, "c": 6.022}, "sites": [["Sr", "3f", 0.305, 0, 0], ["Sr", "3g", 0.6399, 0, 0.5], ["P", "2e", 0, 0, 0.3132], ["P", "4h", "1/3", "2/3", 0.1921]], "relaxed_in": "r²SCAN+rVV10", "starting_structure": "a measured one from the Crystallography Open Database"}, "values": {"electron_mass_mₑ": 0.34, "electron_masses_by_direction_mₑ": {"in the ab plane": 1.1, "along c": 0.14}, "electron_density_of_states_mass_mₑ": 0.52, "effective_density_of_conduction_states_at_300_K_per_cm3": 9.3e+18, "conduction_bottom_at": "A", "distance_to_the_next_conduction_band_eV": 0.39, "hole_mass_mₑ": 0.67, "hole_masses_by_direction_mₑ": {"in the ab plane": 0.9, "along c": 0.44}, "hole_density_of_states_mass_mₑ": 1.1, "effective_density_of_valence_states_at_300_K_per_cm3": 2.8e+19, "valence_top_at": "Γ", "distance_to_the_next_valence_band_eV": 0.0}, "ground_state": {"method": "r²SCAN+rVV10", "program": "dft", "energy_above_hull_meV_per_atom": 0, "magnetic_order": "none"}, "notes_on_the_results": {"notes": ["Two bands meet at the valence top.", "The remaining notes are on the crystal's structure and ground state.", "At its size, the gap in r²SCAN+rVV10 is typically 20 to 40% too narrow, by our tests, and can be under half the real one."]}, "run_times": {"this_property": ["r²SCAN+rVV10 single point with band energies (12 atoms, 80 k-points, bands at 20 k-points): 13 s on 4 vCPUs (AMD EPYC).", "r²SCAN+rVV10 single point with band energies, 5 runs (12 atoms, 80 k-points): from 12 s (bands at 118 k-points) to 71 s (bands at 320 k-points) on 16 vCPUs, summing to 3.4 min.", "BoltzTraP2, band interpolation and Boltzmann transport (12 atoms, 5 bands, 376 irreducible k-points): 11 s on 4 vCPUs (AMD EPYC).", "Together these used 56 vCPU-minutes."]}}